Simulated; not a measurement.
{"formula": "BaAl2Si2", "space_group": "I4/mmm", "property": "Seebeck coefficient against doping and temperature", "of": {"carriers": "holes"}, "method": {"name": "Boltzmann equation at a constant relaxation time, on HSE06's bands with spin–orbit coupling, as our own script fitted them to its levels and r²SCAN's", "program": "The DFT code and BoltzTraP2 26.3.1", "known_error": "In our tests on five undoped semimetals at 300 K, it had the wrong sign in two, and missed the measured coefficients by 8 to 79 μV/K, while it gave another, Fe₂VAl, a false gap of about 1 eV. In later tests with the DFT code on ScAs and WSi₂, whose bands overlap by over 1 eV, it had the right signs, and missed their small coefficients by up to 7 μV/K. Our only test on a doped crystal whose bands overlap by over 0.1 eV in r²SCAN was Cu₃SbSe₄, which is really a semiconductor, and there it missed measured coefficients by up to 370 μV/K."}, "notes": ["Each mass is that of one parabolic band with as many holes and the same conductivity or Seebeck coefficient. Those are of the holes alone, and count the undoped crystal's own among them.", "The values without an axis are for grains of all orientations side by side.", "While one sign of carrier conducts, the coefficient depends on how the relaxation time changes with energy, and not on its length. The second set of values has scattering in proportion to the density of states, which in doped crystals missed measurements by more, nearly always falling short, and sometimes had the wrong sign. Among undoped semimetals it had the measured sign in CoSi, NbP, NbAs, TaAs and ScAs, but on r²SCAN's bands not in Fe₂VAl.", "Doping only moves the Fermi level in the static crystal's bands, which is crude at 10²¹ per cm³. Phonon drag and polarons are left out, and whether the crystal can be so doped or so heated isn't calculated.", "The remaining notes are on the crystal's structure and ground state.", "A real form can lie above another if it is made at high pressure or temperature. DFT can also misrank two forms, as r²SCAN puts rutile above anatase, and hcp Co above bcc."], "caution": "Some of these results are doubtful; see the notes after them.", "values": {"net_doping_per_cm3": [1e+18, 1e+19, 1e+20, 1e+21], "seebeck_coefficient_microvolt_per_K": {"300 K": [4, 4, 5, 3], "600 K": [6, 6, 7, 6], "900 K": [7, 7, 7, 10]}, "seebeck_coefficient_with_scattering_by_density_of_states_microvolt_per_K": {"300 K": [-13, -13, -13, -15], "600 K": [-22, -22, -23, -29], "900 K": [-33, -33, -33, -38]}, "seebeck_coefficient_by_axis_microvolt_per_K": {"a": {"300 K": [1, 1, 2, -1], "600 K": [0, 0, 0, -2], "900 K": [-2, -2, -2, 0]}, "c": {"300 K": [12, 12, 12, 11], "600 K": [22, 22, 22, 21], "900 K": [31, 31, 31, 30]}}, "conductivity_over_relaxation_time_1e18_per_ohm_m_s": {"300 K": [170, 170, 170, 190], "600 K": [170, 170, 180, 190], "900 K": [170, 170, 180, 180]}, "conductivity_over_relaxation_time_by_axis_1e18_per_ohm_m_s": {"a": {"300 K": [180, 180, 180, 190], "600 K": [190, 190, 190, 190], "900 K": [190, 190, 190, 190]}, "c": {"300 K": [150, 150, 150, 180], "600 K": [150, 150, 150, 180], "900 K": [150, 150, 150, 180]}}, "undoped_seebeck_coefficient_microvolt_per_K": {"300 K": 4, "600 K": 6, "900 K": 7}, "undoped_seebeck_coefficient_with_scattering_by_density_of_states_microvolt_per_K": {"300 K": -13, "600 K": -22, "900 K": -33}, "undoped_seebeck_coefficient_by_axis_microvolt_per_K": {"a": {"300 K": 1, "600 K": 0, "900 K": -2}, "c": {"300 K": 12, "600 K": 22, "900 K": 31}}, "undoped_conductivity_over_relaxation_time_1e18_per_ohm_m_s": {"300 K": 170, "600 K": 170, "900 K": 170}, "undoped_conductivity_over_relaxation_time_by_axis_1e18_per_ohm_m_s": {"a": {"300 K": 180, "600 K": 190, "900 K": 190}, "c": {"300 K": 150, "600 K": 150, "900 K": 150}}, "undoped_carriers_of_each_sign_per_cm3": {"300 K": 9.8e+20, "600 K": 9.9e+20, "900 K": 1e+21}, "fermi_level_below_the_valence_band_top_eV": {"300 K": [0.44, 0.44, 0.46, 0.57], "600 K": [0.44, 0.44, 0.45, 0.56], "900 K": [0.42, 0.42, 0.44, 0.55]}, "conductivity_mass_in_electron_masses": {"300 K": [0.32, 0.32, 0.33, 0.36], "600 K": [0.33, 0.33, 0.34, 0.39], "900 K": [0.35, 0.35, 0.36, 0.41]}, "seebeck_mass_in_electron_masses": {"300 K": [0.87, 0.87, 0.89, 0.72], "600 K": [0.85, 0.85, 0.85, 0.8], "900 K": [0.85, 0.85, 0.85, 0.88]}, "highest_power_factor_over_relaxation_time_1e10_W_per_m_K2_s": {"300 K": 0.66, "600 K": 0.93, "900 K": 1.7}, "doping_at_that_power_factor_per_cm3": {"300 K": 5e+20, "600 K": 4e+20, "900 K": 1e+21}, "seebeck_coefficient_at_that_power_factor_microvolt_per_K": {"300 K": 6, "600 K": 7, "900 K": 10}, "overlap_of_these_bands_eV": 0.8}, "structure": {"cell": {"a": 4.15, "c": 13.359}, "sites": [["Ba", "2a", 0, 0, 0], ["Al", "4d", 0, 0.5, 0.25], ["Si", "4e", 0, 0, 0.3596]], "relaxed_in": "r²SCAN", "starting_structure": "a calculated one from the Materials Project"}, "ground_state": {"method": "r²SCAN", "program": "dft", "energy_above_hull_meV_per_atom": 12, "magnetic_order": "none"}, "notes_on_the_results": {"notes": ["The bands are r²SCAN's, corrected by a fit to HSE06's own levels at 100 k-points. Near the edges the fit misses a point that is left out of it by about 26 meV, on average.", "The bands have an overlap of 0.80 eV, against an overlap of 0.74 eV in r²SCAN with spin–orbit coupling. A narrow gap or an overlap can change much with the method, and these results with it.", "Within 0.3 eV of their top, the valence bands have maxima at a point near k = (0.22, 0.22, 0) (4 valleys). Here k is in the reciprocal axes of the conventional cell. Near the conduction band's bottom the fit misses one of HSE06's own levels by 68 meV. Valleys with a barrier of under 15 meV between them count as one.", "BoltzTraP2 interpolated the bands from 734 k-points that symmetry leaves distinct, and misses further points in and around the overlap by about 5 meV.", "If the real crystal has a gap, even HSE06 may leave it too narrow or closed, since the structure was relaxed without one, which can move the bonds that set it.", "The undoped crystal's own electrons and holes change the coefficient by 10 μV/K or more up to 10²¹ per cm³ at 300 K, up to 10²¹ at 600 K and up to 10²¹ at 900 K, and the second set's often at heavier doping and lower temperature too. Those values hang on the overlap, and on giving electrons and holes the same relaxation time.", "The undoped values hang on the overlap, and the coefficient above all on the assumption that electrons and holes have the same relaxation time. At 300, 600 and 900 K the two sets disagree even in its sign, so the bands alone don't settle it.", "The highest power factor is sought among the dopings of 10¹⁷ to 10²¹ per cm³ that give the coefficient the carriers' own sign, and leave the Fermi level within 0.5 eV of the overlap. At 900 K it is still rising at one of those limits. At 300, 600 and 900 K its coefficient is under 100 μV/K in size, so the carriers' own conduction of heat would leave a poor thermoelectric.", "The remaining notes are on the crystal's structure and ground state.", "The crystal lies 12 meV per atom above another structure of this formula, a measured one (COD 4308097) in space group Pnma."]}, "run_times": {"this_property": ["r²SCAN+SOC single point with band energies, 7 runs (5 atoms, 512 k-points): from 5 s (bands at 12 k-points) to 16 s (bands at 252 k-points) on 16 vCPUs (AMD EPYC), summing to 73 s.", "Gaussian-process model of a hybrid's correction to the bands, 5 runs: 2 to 3 s each on 4 vCPUs (AMD EPYC), summing to 11 s.", "HSE06+SOC single point with band energies, 4 runs (5 atoms, 75 k-points, light settings): from 24 s to 32 s (both of those: bands at 20 k-points) on 16 vCPUs (AMD EPYC), summing to 1.8 min.", "BoltzTraP2, band interpolation and Boltzmann transport (5 atoms, 6 bands, 734 irreducible k-points): 32 s on 4 vCPUs (AMD EPYC).", "BoltzTraP2, band interpolation and search for valleys (5 atoms, 6 bands, 734 irreducible k-points): 27 s on 4 vCPUs (AMD EPYC).", "Together these used 53 vCPU-minutes."]}}